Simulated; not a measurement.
{"film": "amorphous In–Ga–Zn oxide (In:Ga:Zn = 4:2:3)", "defect": "one H in an oxygen vacancy", "method": "Plane-wave PAW DFT in VASP 6.6.1, with the potentials In_d, Ga_d_GW, Zn, O and H, at 450 eV, in a periodic amorphous cell of about 72 metal atoms, made self-consistent at the one k-point (¼, ¼, ¼). Each run begins with a rough one in PBEsol, which in a charged cell gives a BRMIX warning, as it starts from neutral atoms. Every run is a single point at a structure that r²SCAN relaxed in our DFT code, in a cell that a learned potential had quenched. A defect's structure is a minimum from a search about one site. It needn't be the lowest there, nor its charge the stable one. The cell has one defect for about 100 O, and a uniform background cancels any charge. Its O are matched to the perfect film's by the least movement, which also names any vacant site, and a distance from the defect is from the nearest of that site and its H. r²SCAN and LAK are meta-GGAs, and HSE06 is a screened hybrid. A quadrupole coupling, as NMR sees it, is C_Q = eQV_zz/h, where V_zz is the largest principal value in size of the electric field gradient at the nucleus, with the atoms at rest and no spin. η is that tensor's asymmetry, from 0 to 1, and near 1 the sign of C_Q means little. Q is 2.85783 for ²H, −25.58 for ¹⁷O, 772 for ¹¹⁵In, 107 for ⁷¹Ga and 122 for ⁶⁷Zn, in mb (Pyykkö, Mol. Phys. 116, 1328, 2018), the last good to 8%. The cores are frozen, so their polarisation is left out. The atoms described are any H, any hydroxyl's O, the nearest metal to any H on metal and, where electrons are trapped, the nearby metal or pair of metals whose spheres gain most s electrons in r²SCAN. Beside an H, those must also match the metals that hold the electrons in our DFT code. If that leaves no O or no metal, the most changed one is added, which is that within 4 Å whose 1s level the defect moves most, up or down. In, Ga and Zn count as bonded to O within 2.65, 2.35 and 2.5 Å, and to H within 2.45, 2.2 and 2.25, and H to O within 1.3.", "film's_making": "The film is modelled by 6 cubic, periodic and stoichiometric cells of 168 atoms, with no surface and no hydrogen of their own. A learned potential cooled each from a melt, at 10 K/ps from 1,900 to 700 K, at no pressure. 2 more of this film's cells were dropped for beginning to crystallise. r²SCAN relaxed the cells to zero pressure, though a cube keeps a shear stress of about 1 GPa, and aged them: it put a vacancy (neutral, and +2) or a proton at each O, or a hydride beside each metal atom, relaxed, undid that and relaxed again, and kept any form that was over 0.04 eV lower with no O–O or metal–metal bond. A wider search can still find lower ones. A sputtered or ALD film isn't made so, and its structure may differ.", "known_errors": "Against PySCF's r²SCAN with all electrons in 11 small molecules, the gradients at In, Ga and Zn were on average 10 to 12% too small with the usual potentials, and 2 to 4% with semicore ones, which free the next s and p shells. With either they were about 4% too small at O, and 3% too large at H. In four cells of amorphous InGaZnO₄, semicore potentials raised In's by 10%, Ga's by 9% and Zn's by 4%. No value here is corrected for that. In five defects' cells with the usual potentials, a cutoff of 600 eV or four k-points moved an element's in r²SCAN by under 1% on average. No larger cell was tried, and no second code has repeated a film.", "lab_check": "Against seven measured couplings of Zn, Ga and O in crystalline oxides and hydroxides, r²SCAN's median miss was 20%, which misses our bar of 15%, LAK's 20% and HSE06's 18%. r²SCAN's were 20 to 26% too small at three Ga, 43% at the one Zn, and up to 17% too large at three O. With semicore potentials, which we tried afterwards, its median miss was 18%. We found none at In or H, or in a film.", "series": "Quadrupole couplings: single H atoms in oxygen vacancies in amorphous In–Ga–Zn oxide (In:Ga:Zn = 4:2:3)", "cell": {"name": "cell 4, site 127", "atoms_with_no_defect": "In32 Ga16 Zn24 O96", "side_Å": 12.96, "film's_density_g/cm³": 6.04}, "charge": "−1", "hydrogen_is": "H on metal", "metals_about_the_vacant_site_in_the_perfect_film": "In3Zn", "atoms_within_4_Å_of_the_defect_or_described_below,_by_their_numbers_in_this_cell,_xyz_in_Å": "the vacant site: -0.19 0.28 0.06; H 167: 0.00 0.00 0.00; In 15: 0.44 -1.58 -0.98; In 20: -0.30 -0.55 2.14; In 4: 2.02 0.95 0.42; Zn 66: -2.37 1.03 0.07; O 154: 0.78 2.43 -0.30; O 140: -2.27 -0.65 1.07; O 158: -0.34 -2.39 1.00; O 112: 2.40 -1.08 -0.39; O 73: 1.85 -0.38 2.10; O 141: -0.26 1.61 2.58; O 161: -0.29 -0.90 -2.88; O 104: -2.17 1.97 -1.57; Ga 32: 0.44 3.07 1.55; Zn 52: -0.71 3.20 -1.29; Ga 44: -2.23 -2.47 0.42; O 76: -1.56 -2.80 -1.36; O 117: -2.89 2.16 1.63; Zn 59: 0.62 0.73 -3.54; Ga 41: 3.00 -1.77 1.35; O 156: 2.29 2.58 1.81; Ga 39: -1.88 -1.81 -2.93; O 81: -0.75 4.21 0.56; In 21: 2.63 2.06 -2.53", "about_this_form": ["A wider search in r²SCAN has since found a lower form at this site and charge.", "In r²SCAN this form's highest filled level lies over the conduction edge or within 0.3 eV of it, so in a larger cell the band may take its electrons.", "Its H is bonded as at charge +1, and metals nearby trap the two further electrons. Except in Ga-rich films with no In, such forms nearly always lie over their site's form at +1 in HSE06, even with the Fermi level at the conduction edge."], "nuclei": [{"nucleus": "²H of atom 167", "is": "an H on metal", "neighbours_(and_how_many_O_each_metal_has)": "In at 1.91 Å (5 O), In at 2.23 Å (5 O), In at 2.27 Å (5 O); nearest O at 2.57 and 2.59 Å", "C_Q_MHz": {"r²SCAN": 0.026, "LAK": 0.027, "HSE06": 0.027}, "η": {"r²SCAN": 0.28, "LAK": 0.29, "HSE06": 0.25}}, {"nucleus": "¹⁷O of atom 154", "is": "the most changed O within 4 Å", "neighbours_(and_how_many_O_each_metal_has)": "Zn at 1.94 Å (4 O), Ga at 1.99 Å (5 O), In at 2.06 Å (5 O)", "from_the_defect_Å": 2.38, "in_the_perfect_film": "Zn at 1.99 Å (4 O), Zn at 2.03 Å (4 O), In at 2.17 Å (5 O), In at 2.30 Å (6 O)", "moved_from_there_Å": 1.77, "in_the_perfect_film_in_r²SCAN": {"C_Q_MHz": 3.12, "η": 0.28}, "C_Q_MHz": {"r²SCAN": 4.33, "LAK": 4.04, "HSE06": 4.42}, "η": {"r²SCAN": 0.93, "LAK": 0.95, "HSE06": 0.99}}, {"nucleus": "¹¹⁵In of atom 15", "is": "the nearest metal to an H on metal", "neighbours": "O at 2.10, 2.13, 2.14, 2.28 and 2.37 Å; H at 1.91 Å; nearest metal Ga at 3.04 Å", "from_the_defect_Å": 1.91, "in_the_perfect_film": "O at 2.11, 2.14, 2.16, 2.21, 2.21 and 2.34 Å; nearest metal Ga at 3.02 Å", "moved_from_there_Å": 0.09, "in_the_perfect_film_in_r²SCAN": {"C_Q_MHz": 93, "η": 0.54}, "C_Q_MHz": {"r²SCAN": 185, "LAK": 183, "HSE06": 191}, "η": {"r²SCAN": 0.5, "LAK": 0.52, "HSE06": 0.5}}, {"nucleus": "¹¹⁵In of atom 21", "is": "a metal with a share of the trapped electrons", "neighbours": "O at 2.10, 2.13 and 2.23 Å; nearest metal Zn at 2.61 Å", "from_the_defect_Å": 4.19, "in_the_perfect_film": "O at 2.07, 2.09, 2.14, 2.17 and 2.27 Å; nearest metal In at 3.20 Å", "moved_from_there_Å": 0.62, "s_electrons_gained_in_r²SCAN": 0.15, "in_the_perfect_film_in_r²SCAN": {"C_Q_MHz": 202, "η": 0.76}, "C_Q_MHz": {"r²SCAN": -244, "LAK": -256, "HSE06": -266}, "η": {"r²SCAN": 0.81, "LAK": 0.74, "HSE06": 0.76}}, {"nucleus": "⁶⁷Zn of atom 59", "is": "a metal with a share of the trapped electrons", "neighbours": "O at 1.98, 2.04 and 2.06 Å; nearest metal In at 2.61 Å", "from_the_defect_Å": 3.67, "in_the_perfect_film": "O at 1.98, 1.99, 2.01 and 2.02 Å; nearest metal Zn at 3.10 Å", "moved_from_there_Å": 0.13, "s_electrons_gained_in_r²SCAN": 0.08, "in_the_perfect_film_in_r²SCAN": {"C_Q_MHz": 15.4, "η": 0.74}, "C_Q_MHz": {"r²SCAN": 13.8, "LAK": 14.6, "HSE06": 14.7}, "η": {"r²SCAN": 0.46, "LAK": 0.55, "HSE06": 0.56}}], "other_atoms_within_4_Å": {"columns": "the atom (and its neighbours), its distance from the defect in Å, C_Q in MHz in the perfect film in r²SCAN, the same here in r²SCAN, LAK and HSE06, and η here in r²SCAN", "rows": ["In 20 (5 O and 1 H, was 6 O) 2.23 -281 263 260 277 0.78", "In 4 (5 O and 1 H, was 6 O) 2.27 272 -145 -144 -156 0.90", "Zn 66 (4 O, was 5 O) 2.31 19.3 -22.0 -22.3 -23.2 0.49", "O 140 (In2GaZn) 2.50 2.67 -2.51 -2.44 -2.48 0.86", "O 158 (In2GaZn) 2.62 1.84 1.53 1.56 1.51 0.78", "O 112 (In3Ga) 2.66 2.01 1.63 1.55 1.64 0.81", "O 73 (In2Ga2) 2.82 1.95 1.52 1.42 1.63 0.61", "O 141 (In2Ga2) 2.85 2.94 3.04 2.89 3.16 0.36", "O 161 (InGaZn) 3.03 5.05 4.82 4.42 5.08 0.65", "O 104 (InZn3) 3.07 3.09 3.10 2.86 3.25 0.96", "Ga 32 (5 O, was 4 O) 3.23 16.7 17.4 17.6 18.0 0.32", "Zn 52 (4 O) 3.25 14.7 26.9 27.4 27.3 0.54", "Ga 44 (5 O) 3.36 13.2 11.3 11.2 11.7 0.36", "O 76 (In2Ga2) 3.48 3.46 3.54 3.31 3.64 0.31", "O 117 (InZn2) 3.65 4.09 4.07 3.78 4.23 0.76", "Ga 41 (5 O) 3.74 7.4 -7.9 -8.0 -8.3 0.64", "O 156 (In2GaZn, was InGaZn) 3.80 3.56 -2.66 -2.56 -2.78 0.65", "Ga 39 (4 O) 3.93 17.2 16.5 16.4 17.0 0.86", "O 81 (InGaZn2) 3.99 -2.13 3.58 3.46 3.68 0.33"]}, "run_times": ["r²SCAN ground state, with core levels and field gradients, in VASP, 2 runs (168 atoms): 431 to 738 s each on 16 vCPUs (AMD EPYC).", "LAK ground state, with core levels and field gradients, in VASP (168 atoms): 786 s on 16 vCPUs (Intel Xeon).", "HSE06 ground state, with core levels and field gradients, in VASP (168 atoms): 3,144 s on 16 vCPUs (Intel Xeon)."]}